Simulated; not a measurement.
{"formula": "CsFeGaF6", "space_group": "Imma", "property": "band gap", "method": {"name": "HSE06, without phonons or spin–orbit coupling", "program": "dft", "known_error": "In our tests on 44 magnetic insulators of 3d metals, HSE06 missed the measured gap, mostly an edge of absorption, by 0.7 eV on average, and was usually too wide."}, "notes": ["Excitations within a partly filled d shell can absorb light far below this gap.", "Coordinates of k are in the reciprocal axes of the conventional cell.", "The remaining notes are on the crystal's structure and ground state.", "r²SCAN+U can choose the wrong magnetic order, or give one to a crystal that really has none."], "values": {"band_gap_eV": 3.47, "gap_type": "direct", "valence_top_at": "Γ", "conduction_bottom_at": "Γ", "least_direct_gap_eV": 3.47, "sizes_of_the_largest_moments_within_atomic_spheres_μB": {"Fe": 3.46}}, "structure": {"cell": {"a": 7.271, "b": 7.426, "c": 10.393}, "sites": [["Cs", "4e", 0, 0.25, 0.631], ["Fe", "4c", 0.25, 0.25, 0.25], ["Ga", "4a", 0, 0, 0], ["F", "4e", 0, 0.25, 0.3305], ["F", "4e", 0, 0.25, 0.9514], ["F", "16j", 0.1833, 0.0374, 0.1237]], "relaxed_in": "r²SCAN+U (U = 2.5 eV on Fe)", "starting_structure": "a guess, made by putting other elements into another crystal's structure, and relaxing or resizing it with learned potentials"}, "ground_state": {"method": "r²SCAN+U", "program": "dft", "energy_above_hull_meV_per_atom": 0, "band_gap_eV": 2.89, "magnetic_order": "antiferromagnetic"}, "notes_on_the_results": {"notes": ["The valence bands are as high at the zone-boundary point k = (0, 0, 1), to within 0.01 eV."]}, "run_times": {"this_property": ["HSE06 single point with band energies (18 atoms, 3×3×3 k-mesh, bands at 5 k-points, spin-polarised): 2.1 min on 16 vCPUs (Intel Xeon)."]}}